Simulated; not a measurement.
{"formula": "CoCr(PO4)2", "space_group": "P2_1/m", "property": "band gap and magnetic moments under pressure", "method": {"name": "r²SCAN+U (U = 2.3 eV on Co and 1 eV on Cr), from cells of slightly less and more volume with the shape and atoms relaxed, at 0 K", "program": "dft", "known_error": "In our tests of r²SCAN on nine mostly stiff crystals without moments, the gap's dE/d ln V was on average 1.0 eV from the measured one and its dE/dP 7 meV per GPa, though a soft crystal's error per GPa can be many times that, and those tests say nothing of a magnet's slopes."}, "notes": ["The remaining notes are on the crystal's structure and ground state.", "In our tests on oxides, the gap in r²SCAN with a U missed measured ones by 0.5 eV on average, and was about as often too wide as too narrow.", "r²SCAN+U can choose the wrong magnetic order, or give one to a crystal that really has none."], "caution": "Some of these results are doubtful; see the notes after them.", "structure": {"cell": {"a": 4.75, "b": 5.713, "c": 9.666, "beta": 92}, "sites": [["Co", "2e", 0.0478, 0.25, 0.2317], ["Cr", "2e", 0.4454, 0.25, 0.7301], ["P", "2e", 0.6157, 0.25, 0.4118], ["P", "2e", 0.8881, 0.25, 0.9088], ["O", "2e", 0.1996, 0.25, 0.8849], ["O", "2e", 0.2976, 0.25, 0.3824], ["O", "2e", 0.6752, 0.25, 0.566], ["O", "2e", 0.8422, 0.25, 0.0647], ["O", "4f", 0.2406, 0.5392, 0.6617], ["O", "4f", 0.2736, 0.5427, 0.1637]], "relaxed_in": "r²SCAN+U (U = 2.3 eV on Co and 1 eV on Cr)", "starting_structure": "a calculated one from the Alexandria database"}, "values": {"gap_slope_with_pressure_meV_per_GPa": -3.3, "gap_slope_with_log_volume_eV": 0.25, "least_direct_gap_slope_with_log_volume_eV": 0.37, "log_moment_slope_with_log_volume": 0.05, "hydrostatic_bulk_modulus_GPa": 75.9}, "ground_state": {"method": "r²SCAN+U", "program": "dft", "energy_above_hull_meV_per_atom": 36, "band_gap_eV": 0.89, "magnetic_order": "ferrimagnetic", "kind_of_order_is_decided_in_this_method": false}, "notes_on_the_results": {"notes": ["With 2% less and more volume (steps of 0.02 in ln V), and the shape and atoms relaxed, in the same magnetic order, the pressure changes by +1.58 and −1.46 GPa, which is a bulk modulus of 75.9 GPa. Each 1% of volume changes a by 0.30%, b by 0.43% and c by 0.27%, and the angles too.", "The r²SCAN+U gap changes by −5 meV when squeezed and by +5 meV when stretched, so dE/d ln V is 0.25 eV and dE/dP is −3.3 meV per GPa.", "The least direct gap changes by −7 meV when squeezed and by +8 meV when stretched, so its dE/d ln V is 0.37 eV and its dE/dP is −4.9 meV per GPa.", "The integral of the spin density's size, which is 0.58 μB per atom, changes by −0.10% when squeezed and by +0.11% when stretched, so d ln m/d ln V is 0.05. The net moment doesn't change.", "A slope of under 1 eV in the volume is within the method's error, so even its sign is unsure.", "The remaining notes are on the crystal's structure and ground state.", "The magnetic order is undecided, since the lowest states are too close to rank with confidence.", "The gap depends on the order: in r²SCAN+U and on the same k-points, another state, with opposed spins and no net moment, has a gap that is 0.14 eV wider."]}, "run_times": {"this_property": ["r²SCAN+U relaxation in a fixed cell, 7 runs (24 atoms, 144 k-points, spin-polarised): from 40 s (2 steps) to 99 s (6 steps) on 16 vCPUs, summing to 8.0 min.", "r²SCAN+U single point with band energies, 3 runs (24 atoms, 144 k-points, bands at 47 k-points, spin-polarised): 25 to 30 s each on 16 vCPUs (AMD EPYC), summing to 81 s.", "Together these used 2.5 vCPU-hours."]}}